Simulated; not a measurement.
{"formula": "RbAc5Te8", "space_group": "I-4", "property": "Bader charges", "method": {"name": "r²SCAN+rVV10, with Bader's analysis of the density", "program": "our DFT code", "known_error": "In our tests on over 100 crystals, our DFT code's and VASP's mean charges of an element differed by 0.01 e in the median, and by about 0.3 e at most, in perchlorates, where our DFT code's match a calculation with all the electrons."}, "notes": ["A Bader charge is not an oxidation state: in a salt it's usually smaller, and in an alloy it also counts how the atoms share the space.", "Our own script averages the atoms' charges, and gives any maximum of the density on a bond between two like atoms of a non-metal or metalloid to those atoms.", "The values leave out spin–orbit coupling.", "The remaining notes are on the crystal's structure and ground state.", "The gap in r²SCAN+rVV10 is typically 20 to 30% too narrow, by our tests.", "With spin–orbit coupling a gap in r²SCAN+rVV10 is usually too narrow, so it needn't be nearer the real one than the gap without."], "values": {"mean_charges_e": {"Rb": 0.74, "Ac": 1.9, "Te": -1.28}, "mean_basin_volumes_Å3": {"Rb": 25.1, "Ac": 26.9, "Te": 43.2}}, "structure": {"cell": {"a": 10.058, "c": 9.994}, "sites": [["Rb", "2a", 0, 0, 0], ["Ac", "2c", 0, 0.5, 0.25], ["Ac", "8g", 0.13, 0.2529, 0.6287], ["Te", "8g", 0.0752, 0.1784, 0.3086], ["Te", "8g", 0.0797, 0.3339, 0.9511]], "relaxed_in": "r²SCAN+rVV10", "starting_structure": "a calculated one from the Alexandria database"}, "ground_state": {"method": "r²SCAN+rVV10", "program": "our DFT code", "energy_above_hull_meV_per_atom": 0, "magnetic_order": "none"}, "run_times": {"this_property": ["Our DFT code, r²SCAN+rVV10 single point with Bader charges (14 atoms, 72 k-points): 84 s on 4 vCPUs (Intel Xeon)."]}}